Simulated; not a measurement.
{"formula": "SrP2O6", "space_group": "P2_1/c", "property": "dielectric response", "method": {"name": "r²SCAN perturbation theory, at 0 K", "program": "dft", "known_error": "In our tests against measurements, in r²SCAN, electronic permittivities of main-group and closed-shell compounds were typically 4% too high (65 crystals), and static ones under 20 were 4% off (85, mostly measured at room temperature)."}, "notes": ["The indices and the reflectance, at normal incidence, hold well below the gap and above the vibrations, and the polarisability is by Clausius and Mossotti's relation. A single permittivity is a mean over directions, and the single index and the reflectance follow from the mean electronic permittivity. The principal indices are listed lowest first, and the birefringence is their spread.", "Tensors have x along a and y in the plane of a and b, and a Born tensor is that of the atom at its site's listed position, with a row for each direction of the field. An element's sites are numbered in the structure's order.", "The listed frequencies are harmonic, at Γ and transverse, with each degenerate set given once. Stability away from Γ wasn't calculated.", "The remaining notes are on the crystal's structure and ground state.", "The gap in r²SCAN is typically 20 to 30% too narrow, by our tests."], "caution": "The crystal's structure or ground state is in some doubt; see the notes after the results.", "values": {"static_permittivity": 6.39, "electronic_permittivity": 2.45, "ionic_permittivity": 3.94, "refractive_index": 1.57, "principal_refractive_indices": [1.558, 1.568, 1.569], "birefringence": 0.012, "reflectance_below_the_gap": 0.049, "electronic_polarisability_Å3_per_formula_unit": 9.95, "static_permittivity_tensor": [[7.7, 0, 0.02], [0, 5.7, 0], [0.02, 0, 5.77]], "electronic_permittivity_tensor": [[2.46, 0, -0.01], [0, 2.46, 0], [-0.01, 0, 2.43]], "born_charges_e": [{"site": "Sr", "mean": 2.59, "tensor": [[2.39, -0.04, -0.03], [0.02, 2.63, 0.02], [0.01, 0.07, 2.75]]}, {"site": "P1", "mean": 3.4, "tensor": [[3.66, 0.33, 0.02], [-0.45, 3.51, -0.12], [-0.05, 0.15, 3.04]]}, {"site": "P2", "mean": 3.32, "tensor": [[3.64, -0.33, -0.01], [0.33, 3.29, 0.21], [-0.03, -0.37, 3.04]]}, {"site": "O1", "mean": -1.46, "tensor": [[-1.03, -0.08, 0.11], [-0.24, -1.98, 0.6], [0.13, 0.54, -1.37]]}, {"site": "O2", "mean": -1.52, "tensor": [[-1.01, -0.04, -0.04], [0.08, -1.5, 0.21], [-0.05, 0.04, -2.06]]}, {"site": "O3", "mean": -1.76, "tensor": [[-2.43, -1.01, -0.04], [-0.77, -1.77, 0.18], [0, 0.27, -1.07]]}, {"site": "O4", "mean": -1.65, "tensor": [[-2.35, -1.06, -0.12], [-0.85, -1.67, 0.07], [-0.13, 0, -0.92]]}, {"site": "O5", "mean": -1.45, "tensor": [[-1.43, 0.04, -0.05], [-0.03, -1.05, -0.36], [-0.04, -0.08, -1.87]]}, {"site": "O6", "mean": -1.49, "tensor": [[-1.45, -0.07, 0.16], [-0.18, -1.47, 0.49], [0.16, 0.53, -1.55]]}], "infrared_active_frequencies_cm-1": [73, 78, 88, 90, 105, 117, 133, 144, 148, 160, 166, 168, 180, 186, 187, 237, 241, 284, 291, 294, 299, 379, 388, 401, 402, 432, 434, 482, 491, 500, 500, 560, 565, 600, 611, 690, 693, 775, 790, 863, 863, 1015, 1031, 1061, 1110, 1144, 1146, 1243, 1271, 1298, 1307], "permittivity_that_each_adds": [0.05, 0.05, 0.0, 0.15, 0.91, 0.18, 0.08, 0.0, 0.04, 0.49, 0.3, 0.26, 0.08, 0.03, 0.01, 0.08, 0.03, 0.0, 0.0, 0.02, 0.02, 0.07, 0.01, 0.03, 0.02, 0.01, 0.0, 0.07, 0.37, 0.0, 0.0, 0.0, 0.0, 0.03, 0.01, 0.04, 0.0, 0.04, 0.0, 0.0, 0.19, 0.05, 0.0, 0.06, 0.01, 0.0, 0.02, 0.05, 0.0, 0.03, 0.04], "other_optical_frequencies_cm-1": [48, 63, 70, 75, 78, 82, 90, 97, 112, 134, 144, 153, 155, 167, 171, 179, 180, 187, 234, 245, 281, 289, 294, 298, 385, 385, 399, 402, 435, 436, 481, 495, 500, 501, 558, 563, 600, 609, 695, 699, 777, 788, 863, 863, 1016, 1028, 1073, 1084, 1162, 1163, 1240, 1261, 1290, 1352], "highest_polar_longitudinal_frequency_cm-1": 1355}, "measured": ["Measured on Sr(PO3)2 (amorphous): refractive index 1.5614 (at 546 nm, metaphosphate glass)."], "structure": {"cell": {"a": 4.505, "b": 10.923, "c": 10.41, "beta": 91.67}, "sites": [["Sr", "4e", 0.0294, 0.1926, 0.0138], ["P", "4e", 0.0698, 0.5125, 0.7834], ["P", "4e", 0.4358, 0.6519, 0.2071], ["O", "4e", 0.0175, 0.121, 0.6431], ["O", "4e", 0.0411, 0.5141, 0.6398], ["O", "4e", 0.1012, 0.6109, 0.1693], ["O", "4e", 0.395, 0.0279, 0.3306], ["O", "4e", 0.4695, 0.6732, 0.348], ["O", "4e", 0.4985, 0.2485, 0.8858]], "relaxed_in": "r²SCAN", "starting_structure": "a calculated one from the Materials Project"}, "ground_state": {"method": "r²SCAN", "program": "dft", "energy_above_hull_meV_per_atom": 7, "magnetic_order": "none"}, "notes_on_the_results": {"notes": ["Of the 3.94 that the ions add to the mean permittivity, 0.91 comes from the vibration at 105 cm⁻¹ (kinetic energy 62% Sr, 23% O and 15% P), 0.49 from that at 160 cm⁻¹ (49% O and 41% Sr) and 0.37 from that at 491 cm⁻¹ (58% O and 42% P). The lowest vibration that adds 0.1 or more is at 90 cm⁻¹ (52% O, 32% Sr and 17% P), and adds 0.15. The polar vibrations' mean frequency, weighted by what each adds and taken over inverse squares, is 151 cm⁻¹. That leaves out those under 90 cm⁻¹, which together add only 0.09.", "The lowest optical vibration's kinetic energy is 46% Sr, 32% O and 22% P, and the highest one's 54% O and 46% P.", "The structure's symmetry forbids piezoelectricity.", "The remaining notes are on the crystal's structure and ground state.", "The crystal lies 7 meV per atom above another structure of this formula, a measured one (COD 8104077) in space group P2_1/c too but with its atoms arranged differently."]}, "run_times": {"this_property": ["r²SCAN DFPT Γ-point phonons, permittivity and Born charges with their ground state (36 atoms, 20 k-points, further k-points of its own for the field's response): 71 s on 16 vCPUs (Intel Xeon)."]}}